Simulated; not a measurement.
{"step": "MoOBr3* → MoBr3* + O*", "face": "hexagonal MoSi₂(10-11)", "about": "Part of a network of reactions for the thermal atomic layer deposition of MoSi2 on itself. The slab was cut from the crystal at rev-vdW-DF2's lattice (a = 4.612, c = 6.600 Å), and is 6.8 Å thick, with its lowest 45% of atoms held and Si outermost. In rev-vdW-DF2 it had the lowest surface energy, by only 0.7%, of 24 endings of 6 low-index faces that aren't polar, each in its smallest cell, at chemical potentials midway between those of the film's equilibria with its two neighbouring solids. In rev-vdW-DF2's tests of this slab with Cl, CO and an adatom, a finer k-mesh than the energies' moved an energy of adsorption by up to 0.02 eV (1.5%), a wider cell (where the site was the same) by 0.02 eV (1.3%), and more held layers by 0.03 eV (2.0%), where the percentages are of those energies' mean size. The solid MoSi2 of a cycle's reactions is the usual form, against which this one's static energy is +0.028 eV an atom in rev-vdW-DF2. The film is taken to be this form of the crystal, though it may grow in another, or be amorphous.", "method": "Plane-wave PAW DFT in our DFT code. rev-vdW-DF2 made the structures and vibrations, from starts that learned potentials proposed, and r²SCAN+rVV10, optB88-vdW and RPBE are single points on those structures. optB88-vdW is close kin to rev-vdW-DF2, so their agreement shows little, and RPBE has no dispersion, so it binds large fragments too weakly. A star marks what is adsorbed. Each fragment is alone in its cell on a clean face, where a film that grows is crowded and rough. Energies are electronic, with no zero-point energy unless they say so. The slab is Mo18Si42, with its lowest 27 atoms held, in a cell of 1.07 nm² by 22.5 Å, with a dipole correction. Its k-mesh is 2×2 shifted for structures and 3×3 for energies, which are extrapolated from a Gaussian smearing of 0.2 eV. Each energy had a search for lower electronic states. rev-vdW-DF2's also tested for a magnet, and the other methods have spin only where it found one. Wavenumbers are with the slab held still, so by the reduced mass the stretch of a bond to one of its atoms is too low, by up to about half where that atom is much the lighter. Reactants and products are each at their lowest found, and apart, from runs that aren't among those timed here. Atoms count as bonded within 1.22 times the sum of their covalent radii plus 0.1 Å, and hollows of different stacking aren't told apart.", "search": "The learned potential PET-MAD began 18 scans and 40 guesses with the bonds half made, and refined the lowest, which it also tried at 24 other places. Another learned potential climbed from 32 copies of the lowest tops. DFT tried 4 of the lowest paths, and a lower one may exist. Moves between sites and conformers are taken to be faster than the step. One calculator jumped between all these structures, which is the likely cause of any warning on its trajectory's energy.", "known_errors": ["Against 15 barriers of small molecules on Ru, Rh, Ir and NiAl, derived from measurements (three are those of functionals that match molecular beams, one of them RPBE), the mean absolute error was 0.41 eV (46% of the mean size) in rev-vdW-DF2, 0.50 (55%) in r²SCAN+rVV10, 0.35 (39%) in optB88-vdW and 0.16 (18%) in RPBE. On average rev-vdW-DF2 put the 7 from the gas 0.56 eV (77%) too low, the 5 splittings on the surface 0.29 eV (31%) too low and the 3 recombinations 0.28 eV (22%) too high. In rev-vdW-DF2, 29 differences between them of over 0.2 eV (0.87 on average) were 58% off, and 86% had the right sign. So rev-vdW-DF2 missed our pass mark (0.2 eV and 25%, with differences under 50% off and 85% right in sign). RPBE met it. Trends between faces are barely tested. No measured case had a halogen, a precursor or a large ligand, or was on Mo or a silicide.", "In all 26 whole reactions that were checked against tabulated enthalpies (of metal halides, carbonyls and RuO₄), all four methods put the way from the gaseous precursor to the film too far uphill, by a mean 1.6 to 1.9 eV a molecule (47% to 57% of the mean size). Their spread doesn't show this error, and how it's shared among the steps is unknown.", "A random 162 steps were searched again on PET-MAD alone, about three times as hard and from another seed. In rev-vdW-DF2 its top was over 0.1 eV lower (about 14% of a typical barrier) in 24, and that much higher in 11. Only 10 of the lower ones were converged saddles that lead to the products, and those were at most 0.5 eV lower.", "As a test of the program alone, VASP made r²SCAN+rVV10 single points on the same structures for 1099 steps of smaller fragments without spin. Its barriers differed from our DFT code's by a mean 0.004 eV (0.6% of their mean size), and by at most 0.03."], "outcome": "The top is a saddle that was converged on DFT's forces, with a negative curvature along its mode. DFT relaxations from its two sides gave the structures before and after it. Those could stop at 0.05 eV/Å, so either may be a shelf and no true minimum.", "top_above_the_reactants_eV": {"rev-vdW-DF2": 0.88, "r²SCAN+rVV10": 0.95, "optB88-vdW": 0.87, "RPBE": 0.56, "range": "0.39 eV, 48% of their mean size (0.08 eV without RPBE)"}, "reaction_energy_eV": {"rev-vdW-DF2": -0.09, "r²SCAN+rVV10": -0.22, "optB88-vdW": -0.08, "RPBE": -0.27, "range": "0.19 eV, 115% of their mean size (0.14 eV without RPBE)", "signs": "agree"}, "rates": {"about": "By transition-state theory, at kT/h over the highest in free energy of the top and the two sides, with no tunnelling, diffusion or count of equivalent paths. Where two fragments meet, a constant is per site, and is to be multiplied by both coverages. The adsorbate's atoms vibrate harmonically on a rigid slab, with imaginary modes and those under 50 cm⁻¹ raised to that, which understates the entropy of what is loosely bound.", "°C": [200, 300, 400], "forward": {"rev-vdW-DF2_zero_point_change_to_the_top_eV": -0.01, "rev-vdW-DF2_prefactor_over_the_top_at_300_°C_per_s": "6.5e+12", "log10_rate_constant_per_s": {"rev-vdW-DF2": [3.6, 5.2, 6.4], "r²SCAN+rVV10": [2.8, 4.5, 5.8], "optB88-vdW": [3.7, 5.3, 6.4], "RPBE": [6.9, 8.0, 8.7], "range": [4.1, 3.5, 2.9], "range_without_RPBE": [0.9, 0.8, 0.6]}}, "backward": {"rev-vdW-DF2_zero_point_change_to_the_top_eV": -0.02, "rev-vdW-DF2_prefactor_over_the_top_at_300_°C_per_s": "8.0e+12", "log10_rate_constant_per_s": {"rev-vdW-DF2": [2.8, 4.6, 5.8], "r²SCAN+rVV10": [0.6, 2.8, 4.3], "optB88-vdW": [2.9, 4.7, 5.9], "RPBE": [4.2, 5.7, 6.8], "range": [3.6, 2.9, 2.5], "range_without_RPBE": [2.3, 1.9, 1.6]}}}, "in_rev-vdW-DF2": {"apart": {"MoOBr3*": "Mo to 2 Mo and 3 Si; Br to 1 Si (×3); O to 1 Mo and 1 Si", "MoBr3*": "Mo to 2 Mo and 3 Si; Br to 1 Mo and 2 Si; Br to 1 Si", "O*": "O to 2 Si"}, "along_the_path": {"before": {"eV_against_the_top_on_the_structures_mesh": -0.1, "parting_Mo1–O5_Å": 2.34, "bonded": "Mo to 1 Mo and 4 Si; Br to 1 Si (×2); O to 2 Si"}, "top": {"eV_against_the_top_on_the_structures_mesh": 0.0, "parting_Mo1–O5_Å": 2.93, "bonded": "Mo to 1 Mo and 4 Si; Br to 1 Si (×2); O to 2 Si"}, "after": {"eV_against_the_top_on_the_structures_mesh": -0.74, "parting_Mo1–O5_Å": 3.5, "bonded": "Mo to 1 Mo and 4 Si; Br to 2 Si; O to 2 Si"}}, "at_the_top": {"bonds_to_the_slab_Å": {"Mo1–Si(s)": [2.58, 2.6, 2.61, 2.65], "Mo1–Mo(s)": [3.06], "Br2–Si(s)": [2.46], "Br4–Si(s)": [2.79], "O5–Si(s)": [1.7, 1.72]}, "own_bonds_Å": {"Mo1–Br2": 2.76, "Mo1–Br3": 2.46, "Mo1–Br4": 2.51}, "bader_charge_e": -2.01, "bader_charges_e": {"Mo1": 0.84, "Br2": -0.48, "Br3": -0.39, "Br4": -0.39, "O5": -1.59}, "work_function_eV": {"clean": 5.07, "with_it": 5.46}, "d_band_centre_of_the_bonded_atoms_when_clean_eV": -0.28, "largest_move_of_a_slab_atom_Å": 0.34, "wavenumbers_cm-1": "15i 36 55 57 70 77 85 113 137 173 197 234 247 494 591", "structure_Å": "Mo1 0.00 0.00 1.13; Br2 1.07 2.24 2.33; Br3 0.91 -1.51 2.84; Br4 -2.15 0.65 2.24; O5 2.91 0.23 1.03; Mo(s) 0.16 1.38 -1.59; Si(s) 1.00 -1.01 -1.05; Si(s) -2.01 0.10 -0.49; Si(s) 2.03 1.44 0.22; Si(s) -0.94 -2.18 0.05; Si(s) 4.02 -0.58 0.00"}}, "notes": ["Past the top further bonds part, to give MoBr2* + Br* + O*, so the path doesn't end at the equation's products, and any backward rate follows only from detailed balance."], "doubts": ["Some of these results are doubtful; see the notes after them."], "notes_on_the_results": {"doubts": ["MoOBr3* moves an atom of the slab by 0.82 Å, so it doesn't simply lie on the face as that was cut.", "MoBr3* moves an atom of the slab by 1.16 Å, so it doesn't simply lie on the face as that was cut."]}, "run_times": ["a search for a fragment's poses with the learned potential PET-MAD (65 atoms): 446 s on 16 vCPUs (AMD EPYC).", "a search for a step's saddles with the learned potential PET-MAD (65 atoms): 1,182 s on 16 vCPUs (AMD EPYC).", "rev-vdW-DF2 search for a saddle and its ends in our DFT code, with the learned potential PET-MAD choosing the steps, 2 runs (65 atoms): 456 to 2,232 s each on 16 vCPUs (AMD EPYC).", "rev-vdW-DF2 relaxation of a slab in our DFT code (60 atoms): 35 s on 16 vCPUs (Intel Xeon).", "rev-vdW-DF2 single point on a slab in our DFT code, with a search for lower electronic states, 3 runs (60 to 65 atoms): 17 to 202 s each on 16 vCPUs (AMD EPYC).", "r²SCAN+rVV10 single point on a slab in our DFT code, with a search for lower electronic states, 2 runs (60 to 65 atoms): 59 to 61 s each on 16 vCPUs (AMD EPYC).", "optB88-vdW single point on a slab in our DFT code, with a search for lower electronic states, 2 runs (60 to 65 atoms): 36 to 101 s each on 16 vCPUs (Intel Xeon).", "RPBE single point on a slab in our DFT code, with a search for lower electronic states, 2 runs (60 to 65 atoms): 18 to 34 s each on 16 vCPUs (AMD EPYC, Intel Xeon).", "searches for saddles and their ends with a learned potential, and not DFT (65 atoms): 24 s on one shared H100.", "rev-vdW-DF2 force constants of an adsorbate by finite differences in our DFT code (65 atoms): 319 s on 16 vCPUs (AMD EPYC)."]}